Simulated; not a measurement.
{"material": "amorphous SiO₂/largely crystalline HfO₂ with an oxide layer of 50% Tb and 50% Ti", "family": "dipole layers between amorphous silica and largely crystalline hafnia", "design": {"dopant": "Tb", "codopant": "Ti", "share": 50}, "added_cations_1e14_per_cm2": {"Tb": 3.63, "Ti": 3.63}, "method": "Learned potentials made this structure. NEP89 quenched the two films, and PET-MAD relaxed them, and then, with every mass set to 25 u, melted the middle of the stack at 5000 K, held it at 3200 K for 4.5 ps, cooled it to 1400 K in 9 ps and then to 100 K, and relaxed it. r²SCAN in our DFT code at 500 eV (PAW, Γ point, dipole correction) then relaxed it for up to 12 steps, towards 0.12 eV/Å. Atoms tagged 0 stayed where the potentials put them, and those tagged 2 moved as one body. The undoped stacks' and crystalline oxides' values were calculated beforehand in our DFT code, with the same PAW files. A threshold shift is the vacuum step of a blank, which is the same stack with a layer of HfO₂, less this stack's. The learned potential is poor for open 4f shells, so it melted Y in place of Tb, and only the DFT relaxation tells the two apart. There Tb is trivalent, with its 4f electrons held in the core, so their levels are left out of the gap.", "check_against_measurements": "This method missed its check: for six elements, differences between mean shifts were 0.32 V off, where 0.25 was allowed and predicting no change gives 0.44. That supports a large change's direction, and not its size. The other quantities are unchecked. No measured shift was compared for Tb. Measured with Ti alone, in other stacks: about +0.25 V for 1 nm of its oxide (Maeng et al., Applied Physics Letters 96, 082905, 2010).", "limits": "There is no silicon channel, gate metal or fixed charge, and the layer was put at the interface by hand. The potentials have no explicit long-range electrostatics. PET-MAD's energies favour large dipoles more than r²SCAN's do, so it probably exaggerates differences between layers. The slab's free faces can set its gap. The melt's height is fixed by an assumed volume for each oxide, which the added thickness mostly repeats.", "note": "This is one small glass. Its step scatters from glass to glass by 0.6 to 1.2 V, depending on the layer, so only the mean of many is a prediction. A state's shares are as our DFT code divides it among the atoms, and another division would give other shares.", "caution": "Some of these results are doubtful; see the notes after them.", "zero_of_the_shifts": "The blank only adds HfO₂ to HfO₂, which should shift nothing, yet its vacuum step lies 0.26 ± 0.05 V from that of the stack with no layer, for an unknown cause. So the zero of these shifts is unsure by about that much, and those from the blank were mostly more negative than the measured ones. This layer's mean shift is negative from the blank and positive from the stack with no layer, so the calculation doesn't show which way it moves a threshold.", "threshold_shift_of_all_cells_V": {"mean": -0.234, "standard_error": 0.068, "cells": 128, "mean_from_the_stack_with_no_layer": 0.031}, "r2SCAN": {"vacuum_step_hafnia_less_silica_eV": -1.133, "slab_gap_eV": 3.375, "highest_filled_state_shares": {"O": 0.95, "Si": 0.03, "Hf": 0.0, "Tb": 0.01, "Ti": 0.0}, "lowest_empty_state_shares": {"O": 0.22, "Si": 0.01, "Hf": 0.03, "Tb": 0.01, "Ti": 0.74}, "threshold_shift_V": -0.232, "largest_force_left_eV_per_angstrom": 0.223, "dopants": {"Tb": {"effective_coordination_number": 5.07, "oxygen_bond_angstrom": 2.26, "share_of_its_oxygens_on_Si": 0.65, "share_of_its_oxygens_on_Hf": 0.35}, "Ti": {"effective_coordination_number": 3.83, "oxygen_bond_angstrom": 1.853, "share_of_its_oxygens_on_Si": 0.38, "share_of_its_oxygens_on_Hf": 0.5}}, "Si_O_Si_bridges": 39, "oxygens_on_one_Si": 18, "O_O_bonds": 0}, "structure_from_the_learned_potentials": {"cell_angstrom": [10.5, 10.5, 29.0], "elements": "O O O O O Si Si O Si Si Si Si O O O O O O Si O O O Si O Si Si O Si Si O O O O O O Si O O O O Si O O O O Si Si Si O O O Si Si Si O O O O O O O Si O O O Si O O Si Si O O Hf O O O Hf Hf O O O O Hf O O Hf O O Hf O Hf O O O Hf O O O O O Hf Hf O O O O O O O Hf O O O O O O O Hf Hf Hf Hf O O O O O Hf O O Hf Hf O O Hf Hf O O Hf Hf O Hf Hf O O O Tb O Ti O Ti Ti O Tb O Ti O O O O O O Tb Tb O O O", "tags": "0001110111010010110000111011001110100011000101001010110000100111100011111221121121211121112222111222211222222112111211222111222222121121121112211111111111111111111111", "positions_angstrom": [[0.65, 7.372, 8.732], [7.923, 1.244, 8.961], [8.606, 9.774, 5.948], [1.139, 4.269, 14.334], [2.156, 1.926, 13.301], [7.46, 6.837, 10.169], [7.054, 9.508, 6.39], [7.34, 5.393, 10.832], [8.203, 2.806, 9.297], [6.236, 7.976, 12.652], [3.577, 5.791, 7.323], [6.508, 3.974, 16.864], [9.646, 9.429, 8.255], [1.666, 3.479, 5.396], [8.976, 7.622, 10.326], [0.365, 2.667, 7.494], [10.47, 3.962, 12.101], [9.95, 6.155, 13.587], [6.63, 6.561, 7.126], [2.725, 1.775, 7.017], [2.504, 6.864, 6.724], [7.392, 6.573, 8.57], [3.128, 0.713, 12.782], [0.439, 1.5, 11.115], [6.158, 4.241, 11.042], [6.426, 0.661, 8.698], [5.777, 0.368, 10.156], [0.423, 3.098, 10.833], [10.016, 9.482, 6.687], [9.395, 3.806, 5.623], [9.641, 3.242, 9.868], [1.889, 3.622, 10.291], [5.857, 9.536, 12.548], [0.58, 0.2, 6.504], [7.187, 1.258, 12.39], [1.262, 1.297, 7.507], [8.175, 3.65, 7.936], [7.003, 2.709, 5.697], [6.912, 3.066, 10.23], [2.916, 5.654, 11.589], [0.353, 3.848, 6.347], [1.536, 0.612, 8.936], [5.041, 6.431, 7.414], [2.508, 10.487, 11.426], [3.737, 4.37, 6.577], [10.214, 4.565, 13.555], [5.783, 1.675, 6.006], [3.136, 2.977, 6.012], [6.724, 7.515, 16.108], [4.432, 2.27, 5.279], [4.575, 1.306, 12.3], [7.929, 3.869, 6.35], [3.105, 4.762, 10.242], [1.24, 0.257, 10.5], [6.676, 9.743, 7.963], [6.801, 7.912, 6.221], [5.627, 1.62, 7.64], [6.175, 0.134, 5.564], [3.334, 10.199, 13.984], [0.434, 5.36, 6.964], [0.163, 8.031, 6.271], [10.116, 8.417, 9.405], [0.341, 9.325, 10.57], [4.699, 4.37, 10.274], [3.022, 5.902, 15.093], [0.928, 6.899, 7.177], [2.892, 5.455, 8.754], [7.207, 5.324, 6.239], [5.914, 0.492, 11.802], [10.078, 10.134, 15.258], [6.36, 7.678, 10.998], [8.826, 4.043, 14.236], [10.428, 2.702, 18.127], [1.566, 0.298, 21.708], [10.31, 8.404, 23.718], [6.788, 6.834, 19.928], [6.819, 7.903, 18.076], [3.313, 1.715, 22.192], [6.035, 0.015, 15.774], [10.324, 1.485, 20.061], [6.815, 0.345, 23.663], [1.59, 1.569, 18.212], [10.311, 6.964, 22.195], [7.818, 4.719, 17.499], [3.911, 8.307, 16.458], [8.469, 5.428, 19.488], [5.062, 8.078, 21.905], [1.788, 9.257, 17.973], [1.513, 0.065, 19.576], [7.64, 9.81, 18.04], [5.063, 9.551, 23.293], [8.574, 5.55, 21.709], [3.312, 0.346, 23.664], [8.559, 8.076, 21.907], [3.377, 2.706, 18.219], [3.207, 9.487, 19.977], [5.198, 3.825, 17.853], [6.809, 8.404, 23.721], [5.062, 2.829, 21.901], [6.814, 5.594, 23.664], [5.063, 4.301, 23.292], [1.625, 5.405, 19.56], [0.294, 3.213, 16.234], [10.315, 5.595, 23.668], [3.313, 5.596, 23.666], [3.313, 8.406, 23.719], [8.574, 0.298, 21.709], [1.565, 5.548, 21.709], [10.315, 0.344, 23.666], [0.068, 7.963, 18.004], [5.994, 4.053, 12.607], [8.563, 2.827, 21.906], [10.18, 9.484, 19.373], [0.87, 0.612, 15.526], [8.68, 7.096, 18.158], [1.562, 8.076, 21.908], [10.095, 9.641, 13.747], [3.393, 8.049, 18.496], [3.311, 6.966, 22.194], [6.81, 6.965, 22.195], [1.563, 9.551, 23.294], [3.322, 6.691, 20.056], [6.895, 4.287, 19.935], [1.769, 6.717, 17.977], [5.067, 0.302, 21.708], [10.314, 3.154, 23.716], [8.563, 9.55, 23.294], [6.811, 3.155, 23.717], [1.565, 2.827, 21.904], [1.565, 4.3, 23.293], [8.618, 0.37, 19.56], [3.315, 3.154, 23.718], [6.763, 1.085, 20.065], [5.183, 5.201, 19.599], [6.812, 1.717, 22.193], [10.48, 6.72, 19.984], [4.559, 1.072, 17.878], [8.566, 4.3, 23.293], [4.923, 0.223, 19.654], [3.325, 1.542, 20.056], [4.866, 6.694, 15.76], [10.314, 1.713, 22.192], [5.064, 5.551, 21.707], [3.411, 4.161, 19.719], [4.939, 7.211, 13.506], [8.308, 6.168, 15.26], [1.869, 4.213, 17.792], [7.385, 0.698, 16.617], [5.266, 8.964, 18.783], [3.039, 6.533, 13.207], [1.546, 2.249, 15.029], [6.14, 4.955, 15.574], [7.075, 2.752, 13.861], [10.012, 8.886, 16.308], [1.323, 5.048, 16.138], [10.214, 4.268, 19.339], [8.726, 0.563, 15.433], [3.023, 2.308, 16.033], [10.41, 6.029, 16.302], [6.827, 2.533, 16.171], [1.792, 7.641, 13.028], [3.872, 10.466, 15.97], [10.072, 8.014, 12.571], [7.636, 7.535, 13.343], [8.725, 1.668, 18.012], [5.01, 6.485, 17.898]]}, "structure_after_r2SCAN": {"cell_angstrom": [10.5, 10.5, 29.0], "elements": "O O O O O Si Si O Si Si Si Si O O O O O O Si O O O Si O Si Si O Si Si O O O O O O Si O O O O Si O O O O Si Si Si O O O Si Si Si O O O O O O O Si O O O Si O O Si Si O O Hf O O O Hf Hf O O O O Hf O O Hf O O Hf O Hf O O O Hf O O O O O Hf Hf O O O O O O O Hf O O O O O O O Hf Hf Hf Hf O O O O O Hf O O Hf Hf O O Hf Hf O O Hf Hf O Hf Hf O O O Tb O Ti O Ti Ti O Tb O Ti O O O O O O Tb Tb O O O", "tags": "0001110111010010110000111011001110100011000101001010110000100111100011111221121121211121112222111222211222222112111211222111222222121121121112211111111111111111111111", "positions_angstrom": [[0.65, 7.372, 8.732], [7.923, 1.244, 8.961], [8.606, 9.774, 5.948], [1.379, 4.988, 14.013], [2.286, 2.395, 13.028], [7.441, 6.905, 10.152], [7.054, 9.508, 6.39], [7.272, 5.501, 10.888], [8.184, 2.818, 9.299], [6.177, 8.146, 12.52], [3.577, 5.791, 7.323], [6.675, 4.401, 16.652], [9.646, 9.429, 8.255], [1.666, 3.479, 5.396], [8.959, 7.692, 10.301], [0.365, 2.667, 7.494], [10.492, 4.007, 12.105], [9.813, 6.406, 13.312], [6.63, 6.561, 7.126], [2.725, 1.775, 7.017], [2.504, 6.864, 6.724], [7.392, 6.573, 8.57], [3.174, 1.066, 12.639], [0.374, 1.532, 11.097], [6.154, 4.284, 11.082], [6.426, 0.661, 8.698], [5.721, 0.396, 10.106], [0.411, 3.136, 10.827], [10.016, 9.482, 6.687], [9.395, 3.806, 5.623], [9.603, 3.288, 9.895], [1.873, 3.632, 10.267], [5.679, 9.671, 12.476], [0.58, 0.2, 6.504], [7.304, 1.217, 12.213], [1.262, 1.297, 7.507], [8.175, 3.65, 7.936], [7.003, 2.709, 5.697], [6.878, 3.151, 10.177], [2.764, 5.781, 11.501], [0.353, 3.848, 6.347], [1.536, 0.612, 8.936], [5.041, 6.431, 7.414], [2.552, 10.695, 11.378], [3.737, 4.37, 6.577], [10.301, 4.887, 13.418], [5.783, 1.675, 6.006], [3.136, 2.977, 6.012], [6.875, 7.965, 15.883], [4.432, 2.27, 5.279], [4.655, 1.543, 12.167], [7.929, 3.869, 6.35], [3.066, 4.795, 10.249], [1.236, 0.322, 10.498], [6.676, 9.743, 7.963], [6.801, 7.912, 6.221], [5.627, 1.62, 7.64], [6.175, 0.134, 5.564], [3.263, 10.659, 13.931], [0.434, 5.36, 6.964], [0.163, 8.031, 6.271], [10.139, 8.433, 9.4], [0.375, 9.364, 10.553], [4.656, 4.431, 10.403], [3.164, 6.223, 15.176], [0.928, 6.899, 7.177], [2.892, 5.455, 8.754], [7.207, 5.324, 6.239], [5.918, 0.598, 11.726], [10.215, 10.673, 15.025], [6.334, 7.825, 10.881], [9.049, 4.271, 14.24], [10.673, 3.182, 17.847], [1.78, 0.811, 21.443], [10.524, 8.916, 23.453], [6.994, 7.337, 19.691], [6.983, 8.359, 17.827], [3.527, 2.227, 21.926], [6.212, 0.509, 15.476], [10.546, 1.994, 19.787], [7.029, 0.858, 23.398], [1.807, 2.014, 17.938], [10.525, 7.476, 21.929], [8.015, 5.148, 17.242], [4.081, 8.721, 16.202], [8.671, 5.911, 19.236], [5.276, 8.59, 21.639], [1.988, 9.703, 17.72], [1.709, 0.527, 19.312], [7.825, 10.283, 17.807], [5.277, 10.064, 23.028], [8.788, 6.062, 21.444], [3.526, 0.858, 23.399], [8.773, 8.588, 21.642], [3.584, 3.195, 18.01], [3.426, 9.981, 19.705], [5.388, 4.297, 17.662], [7.023, 8.916, 23.456], [5.276, 3.342, 21.636], [7.028, 6.107, 23.398], [5.277, 4.813, 23.026], [1.819, 5.888, 19.33], [0.592, 3.806, 15.94], [10.529, 6.107, 23.403], [3.527, 6.108, 23.401], [3.527, 8.918, 23.454], [8.788, 0.81, 21.444], [1.779, 6.06, 21.444], [10.529, 0.856, 23.401], [0.253, 8.423, 17.717], [6.146, 4.002, 12.64], [8.777, 3.339, 21.641], [10.376, 9.97, 19.104], [0.939, 1.219, 15.319], [8.857, 7.566, 17.881], [1.776, 8.589, 21.642], [10.269, 10.121, 13.541], [3.602, 8.509, 18.239], [3.525, 7.478, 21.928], [7.024, 7.478, 21.929], [1.777, 10.063, 23.028], [3.502, 7.185, 19.806], [7.106, 4.789, 19.687], [1.962, 7.139, 17.688], [5.281, 0.815, 21.443], [10.529, 3.666, 23.45], [8.777, 10.062, 23.028], [7.025, 3.668, 23.452], [1.78, 3.339, 21.639], [1.779, 4.812, 23.028], [8.848, 0.872, 19.292], [3.529, 3.667, 23.453], [6.986, 1.577, 19.789], [5.378, 5.691, 19.364], [7.026, 2.229, 21.928], [10.691, 7.219, 19.712], [4.806, 1.597, 17.643], [8.78, 4.812, 23.028], [5.139, 0.717, 19.394], [3.541, 2.036, 19.798], [5.031, 7.117, 15.476], [10.528, 2.226, 21.926], [5.278, 6.063, 21.442], [3.61, 4.655, 19.507], [4.965, 7.316, 13.373], [8.411, 6.463, 15.168], [2.027, 4.638, 17.639], [7.53, 1.121, 16.427], [5.443, 9.496, 18.436], [2.747, 6.478, 13.205], [1.786, 2.742, 14.791], [6.283, 5.401, 15.409], [7.464, 2.735, 13.728], [10.165, 9.478, 16.12], [1.522, 5.605, 16.021], [10.391, 4.742, 19.072], [8.826, 1.079, 15.137], [3.245, 2.775, 15.796], [10.573, 6.601, 16.07], [6.982, 2.947, 16.006], [1.662, 7.736, 13.055], [4.046, 10.888, 15.831], [9.885, 8.377, 12.518], [7.64, 7.88, 13.181], [8.992, 2.119, 17.707], [5.214, 6.971, 17.706]]}, "notes_on_the_results": {"known_limit": "Where our DFT code holds a lanthanide's 4f shell in the core, it uses pslibrary's PAW files with an added f projector. That projector was set by agreement with VASP, so a repeat in VASP isn't wholly independent. "}, "run_times": ["melt and quench of 2 cells with the learned potential PET-MAD, 64 runs (166 atoms): 2,041 to 7,983 s each on 4 vCPUs (AMD EPYC, Intel Xeon).", "r²SCAN relaxation in our DFT code, 128 runs (166 atoms): 125 to 1,268 s each on 16 vCPUs (AMD EPYC, Intel Xeon).", "HSE06 single point in our DFT code, 4 runs (166 atoms): 578 to 921 s each on 16 vCPUs (AMD EPYC, Intel Xeon)."]}